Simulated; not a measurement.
{"defect": "a vacancy of Ge", "place": "3.3 Å into the Si₀.₅Ge₀.₅ from interface 2, strained Si₀.₅Ge₀.₅(001) under SiO₂", "stack": "SiO₂ on strained Si₀.₅Ge₀.₅(001)", "series": ["the Ge vacancy in a stack of SiO₂ on strained Si₀.₅Ge₀.₅(001), by its depth at interface 2, strained Si₀.₅Ge₀.₅(001) under SiO₂"], "model": "The clean cell has 208 atoms and is 10.9 × 10.9 Å in the plane. It repeats 18 Å of Si₀.₅Ge₀.₅ and 12 Å of amorphous SiO₂, with no vacuum. In the plane the Si₀.₅Ge₀.₅ has r²SCAN's lattice constant of Si (a = 5.444 Å). The alloy is ordered, but its atoms that bond to the film's anions are all Si, and so are those that bear H. Its band edges are those of a 16-atom cell, which in r²SCAN lay within 0.06 eV (about 10% of the gap) of the mean of six random 64-atom ones. The film is one small, fully bonded network of about 2.2 g/cm³, which stands in for the glass. The channel's atoms with one, two and three bonds to O number 2, 5 and 2 at interface 1, and 2, 5 and 0 at interface 2. The cell has the bonds of a model of SiO₂ on Si(001). That is one of 48 networks that were annealed by switching bonds under a model of springs, with six H atoms on chosen sorts of site. The learned potential PET-MAD relaxed the lowest, and r²SCAN chose among eight for a low energy, a clean gap, a small field in the channel and a usual density. The cell was aged until 47 anneals and pushes with PET-MAD proposed nothing that r²SCAN put 0.01 eV lower. r²SCAN then relaxed its atoms and its period. A real interface has many local structures, and this is only one. The disorder of so small a cell leaves a built-in field of about 0.5 V/nm in the film, in HSE06, which shifts its levels with depth.", "method": "Plane-wave PAW DFT in our DFT code, with waves that fade out about a cutoff of 510 eV and end at 561, the one k-point (¼, ¼, ¼) and 0.01 eV of Gaussian smearing. The meta-GGA r²SCAN and the screened hybrid HSE06 each relaxed all the atoms, at a fixed lattice. The learned potential PET-MAD, which knows no charge, relaxed 70 starts near this site and proposed 22 forms. Rough neutral single points, and then the relaxed states' orbitals, suggested which charges could be stable with the Fermi level between about -0.2 and 1.1 eV on HSE06's scale below. No charge past ±4 was tried, nor past ±2 in a cell that differs from the clean one only by an O atom or an added H. r²SCAN relaxed the likeliest forms, and some that were built by rule, with the charge +4, +3, +2, +1, 0, −1, −2, −3 or −4. In each charge that it held, it also relaxed any new form among the lowest two that another learned potential found from those forms and 32 or more distortions. That search had two rounds, whose starts and forms are counted together, repeats included. The second had more and other distortions, and handed up to twice as many forms to r²SCAN. HSE06 relaxed the lowest of them and further starts, with the charge +2, +1, 0, −1 or −2. Each charge's lowest state was then solved again, in every functional, with a free spin and a search for lower electronic states. A charge counts only if it stays at the defect. Its periodic images are removed by this study's own solution of Komsa and Pasquarello's model, with a Gaussian charge and a fitted dipole between layers of calculated permittivity, lined up at the far atoms. As a check, HSE06 relaxed each state again in a cell of twice the area, without that search. A layer's band edges are calculated apart, in the same functional on a k-mesh, and lined up by the potential at its inner atoms. They are the bulk material's, and lack a thin layer's confinement, though a monolayer's are those of the lone sheet. A crystal's have r²SCAN's shift from spin–orbit coupling, which nothing else has, and a glass's lie in the tails of its bands. No energy has vibrations or temperature.", "known_errors": "Against 10 measured levels of dangling bonds at Si and SiC under SiO₂, HSE06 was 0.58 eV off on average (28% of the gap). That failed our check, as it did no better between like cases than predicting no change. On Si its +1/0 levels were on average 0.31 eV too low (28%), and its 0/−1 levels 0.13 eV too high (12%). On SiC those of a C adatom over a second-layer C, which may not be the measured centre, were 2.01 eV too high (62%). Against 46 measured levels of main-group defects in bulk crystals, placed in the middle of such stacks' channels, HSE06 gave a value for 43, and was 0.13 eV off on average (7% of the gap). That missed our marks, but beat predicting no change between like cases. Against 24 measured levels of transition metals placed likewise, HSE06 was 0.18 eV off on average (13% of the gap). That passed our check. Against 9 measured levels in insulators, which are less surely assigned, HSE06 gave a value for 7, and was 0.54 eV off on average (8% of the insulator's calculated gap), mostly too low. That missed our marks, but beat predicting no change between like cases. Against 36 measured valence offsets at insulators, HSE06 was 0.73 eV off on average (36% of their size), mostly too low. That missed our marks, but beat predicting no change between like cases. HSE06's isotropic hyperfine couplings were a median of 22% from 9 measured ones. That missed our marks, but beat predicting no change between like cases. This stack's HSE06 barrier for electrons from Si₀.₅Ge₀.₅ into amorphous SiO₂, as a mean over its interfaces, is 0.70 eV (23%) under one laboratory's measurement. A 4×4 k-mesh moved r²SCAN's formation energies of seven defects by up to 0.03 eV (about 1%) in a stack on Si that is 12 Å wide, and a Si vacancy's by 0.18 eV (about 5%) in one of 11 Å. The search for forms had one round unless the method says two, and it can miss a lower one, above all in a glass. After one round, a harder search put some charge over 0.1 eV lower in r²SCAN in 18 of 70 random defects, by 0.55 eV on average (19% of those formation energies) and up to 1.3. After two, a third round did so in 8 of 50 others, by 0.47 eV on average (23% of those formation energies) and up to 1.0. A state with fewer than two unpaired electrons had our DFT code's light search for lower electronic states, and its standard one lowered none of 180 such states. In 139 defects, VASP's r²SCAN levels on the same structures differed by 0.02 eV on average (0.8% of the first layer's HSE06 gap).", "notes": ["In r²SCAN charge −1 lies 0.35 eV lower, by its relaxation alone, once the defect has moved to a site nearby, which isn't counted here.", "In r²SCAN charge −2 lies 1.16 eV lower, by its relaxation alone, once the defect has moved to a site nearby, which isn't counted here.", "In HSE06 these atoms have left their sites in the clean stack, by up to 2.1 Å: in charge −2, Si21 and Ge31. The energies and levels of such a charge include that rearrangement.", "In HSE06's charge −2 the defect's rebonding has left Ge13 short of a bond, about 4 Å away and 2.3 Å into the Si₀.₅Ge₀.₅ from interface 2, strained Si₀.₅Ge₀.₅(001) under SiO₂. A carrier on such an atom counts as staying at the defect, but the place given and the model of the images don't follow it there. ", "A cell of twice the area moves HSE06's energy of charge +1 by +0.21 eV and −1 by +0.16 eV, so the values aren't converged to better than that.", "At a level outside the gap of Si₀.₅Ge₀.₅, one of the two charges would in time give its carrier to those bands. It stays at the defect here, since this thin cell's gap is wider or its own atoms hold it."], "conventions": "Edges, levels and orbitals count from each functional's own valence edge of Si₀.₅Ge₀.₅, where that layer comes nearest to the defect. A formation energy has the Fermi level there, and exchanges atoms with Ge. A solid element has its r²SCAN structure, a dense k-mesh, and no spin unless it's Cr, Mn, Fe, Co or Ni. Atoms keep their numbers in the clean stack. The near atoms' places count from the defect's centre, with z across the layers. Each is at its periodic image nearest that, so a bond may cross the cell's edge. An IAO charge is an atom's charge in our DFT code's intrinsic atomic orbitals. A distortion includes any shift of whole layers against each other, which so small a cell can exaggerate.", "band_edges_eV": {"r²SCAN": {"Si₀.₅Ge₀.₅": {"valence": 0.0, "conduction": 0.42}, "amorphous SiO₂": {"valence": -4.05, "conduction": 2.31}}, "G₀W₀ from HSE06, in the bulk crystal, on HSE06's scale, with no like correction to the defect's levels": {"known_error": "G₀W₀'s edges aren't shown to be better than the hybrids'.", "Si₀.₅Ge₀.₅": {"valence": -0.55, "conduction": 0.43}}}, "lowest held charges as the Fermi level rises through the gap of Si₀.₅Ge₀.₅": {"r²SCAN": ["−1"]}, "charge_transition_levels": [{"charges": "+1/0", "eV": {"r²SCAN": -0.21}, "against Si₀.₅Ge₀.₅": {"under the valence edge": ["HSE06", "TASK", "r²SCAN"], "in the gap": ["HISS"]}}, {"charges": "0/−1", "eV": {"r²SCAN": -0.13}, "against Si₀.₅Ge₀.₅": {"in the gap": ["HSE06", "HISS"], "under the valence edge": ["TASK", "r²SCAN"]}}, {"charges": "−1/−2", "against Si₀.₅Ge₀.₅": {"over the conduction edge": ["HSE06", "HISS", "TASK", "r²SCAN"]}}], "U = E(q+1) + E(q−1) − 2E(q), in eV, by q": {"0": {"r²SCAN": 0.08}}, "charge_states": [{"charge": "+1", "formation_energy_eV": {"r²SCAN": 3.68}}, {"charge": "0", "formation_energy_eV": {"r²SCAN": 3.47}, "higher_forms_without_the_electronic_search": {"r²SCAN": [{"eV_higher": 0.05, "net_spin_moment_mu_B": 0}]}}, {"charge": "−1", "formation_energy_eV": {"r²SCAN": 3.33}, "higher_forms_without_the_electronic_search": {"r²SCAN": [{"eV_higher": 0.54, "net_spin_moment_mu_B": 1, "new_bonds_angstrom": {"Si12–Si21": 2.56, "Ge15–Si21": 2.43, "Si28–Ge31": 2.61}, "broken_bonds_angstrom": {"Ge13–Si21": 3.19, "Si21–Si30": 4.69}}]}}, {"charge": "−2", "formation_energy_eV": {"r²SCAN": 4.42}}], "charges_tried_and_not_held": {"r²SCAN": {"+4": "a hole lay in the stack's own filled states, wholly or in part", "+3": "a hole lay in the stack's own filled states, wholly or in part", "+2": "a hole lay in the stack's own filled states, wholly or in part", "−3": "an electron lay in the stack's own empty states, wholly or in part", "−4": "an electron lay in the stack's own empty states, wholly or in part"}}, "agreement_of_the_functionals": {"formation_energies_of_one_sign": "4 of 4"}, "run_times": ["r²SCAN relaxation in our DFT code (208 atoms): 57 s on 16 vCPUs (AMD EPYC).", "search of the defect's forms with the learned potential PET-MAD, 2 runs (207 atoms): 299 to 300 s each on 16 vCPUs (AMD EPYC).", "r²SCAN single point with a search for lower states in our DFT code (208 atoms): 113 s on 16 vCPUs (AMD EPYC).", "r²SCAN rough single points on the proposed forms in our DFT code, 3 runs (207 atoms): 92 to 125 s each on 16 vCPUs (AMD EPYC 9755, Intel Xeon 6975P-C).", "r²SCAN relaxation in our DFT code, 60 runs (207 to 208 atoms): 10 to 53 s each on one H100.", "relaxations with a learned potential, and not DFT, 10 runs (207 atoms): 3 to 8 s each on one shared H100.", "r²SCAN single point with a search for lower states in our DFT code, 12 runs (207 atoms): 13 to 34 s each on one H100.", "HSE06 relaxation in our DFT code (208 atoms): 292 s on 16 vCPUs (AMD EPYC).", "HSE06 single point with a search for lower states in our DFT code (208 atoms): 31 s on one H200.", "HSE06 relaxation in our DFT code, 10 runs (207 to 415 atoms): 17 to 77 s each on one H100.", "HSE06 single point with a search for lower states in our DFT code, 8 runs (207 atoms): 32 to 62 s each on one H100.", "HISS single point with a search for lower states in our DFT code, 5 runs (207 to 208 atoms): 47 to 73 s each on one H100.", "TASK single point with a search for lower states in our DFT code, 4 runs (207 atoms): 14 to 21 s each on one H100.", "TASK single point with a search for lower states in our DFT code (208 atoms): 99 s on 16 vCPUs (AMD EPYC).", "HSE06 relaxation in our DFT code (416 atoms): 37 s on one H200."]}